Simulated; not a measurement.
{"formula": "SnSe", "space_group": "Cmcm", "property": "point defect", "of": {"defect": "O on Se's site"}, "method": {"name": "HSE06 supercell at one k-point, with the atoms held where r²SCAN+rVV10 left them after a search in PBEsol, and corrected for its size", "program": "VASP 6.6.1, with our DFT code for the band gap and the permittivities, and pydefect 0.10.1 for the correction", "known_error": "This sort of defect wasn't checked systematically, but donors' levels deeper than 0.1 eV were 0.3 eV from measured ones on average, and anion vacancies' 0.5 eV."}, "notes": ["An electron that might trap itself beside it wasn't sought. Only the nearest neighbours are listed, so longer bonds may be left out.", "The remaining notes are on the crystal's structure and ground state.", "A real form can lie above another if it is made at high pressure or temperature. DFT can also misrank two forms, as r²SCAN puts rutile above anatase, and hcp Co above bcc."], "caution": "Some of these results are doubtful; see the notes after them.", "values": {"host_band_gap_eV": 0.48, "stable_charges": [0], "transition_levels": []}, "structure": {"cell": {"a": 4.249, "b": 11.787, "c": 4.224}, "sites": [["Sn", "4c", 0, 0.1252, 0.25], ["Se", "4c", 0, 0.3547, 0.25]], "relaxed_in": "r²SCAN+rVV10", "starting_structure": "a calculated one from the Materials Project"}, "ground_state": {"method": "r²SCAN+rVV10", "program": "our DFT code", "energy_above_hull_meV_per_atom": 20, "magnetic_order": "none"}, "notes_on_the_results": {"notes": ["By its imaginary polar vibration the perfect crystal would distort at 0 K, and these numbers are for the undistorted form.", "Charges from +2 to −2 were calculated, in a supercell of 48 atoms whose images lie 11.8 Å apart. There, at one mean-value k-point, away from Γ, VASP relaxed 16 defect structures with PBEsol, and then, with r²SCAN+rVV10, the best at each charge that the defect held. A relaxation stops, often at its first step in the second functional, once it is predicted to gain under 4 meV more in the first or 8 meV in the second, and that gain is counted. One that runs out of steps may have up to 50 meV left. The size correction (after Kumagai and Oba) uses a static permittivity taken as 21 to over 200 by axis. In our DFT code's perturbation theory with r²SCAN a polar vibration is imaginary, at 68i cm⁻¹, so the crystal has no static permittivity of its own, and that vibration is taken as real and very soft.", "VASP then ran HSE06 on one of the defect's structures and on the perfect cell, with the atoms held. Those are the states that were stable in r²SCAN or might become so, and the hybrid hasn't tested any other charge. The valence-band top is the perfect cell's highest level, moved by r²SCAN's step from its k-point to the true top, and the gap of 0.5 eV is HSE06's by our DFT code. These values leave out spin–orbit coupling, which narrows the ground state's gap by 0.03 eV.", "The defect is neutral at every Fermi level, with no level found in the gap. No positive state was found to be stable in the gap. No negative state was found to be stable in the gap.", "Counting from the valence-band top, the study from r²SCAN+rVV10's energies, in the same gap, has no level in the gap.", "At a charge of 0, it has 3 Sn at 2.14 to 2.17 Å, where Se had 5 Sn at 2.70 to 3.01 Å (of which 2 Sn are now 3.86 to 3.91 Å away), and lies 0.8 Å off the site.", "The remaining notes are on the crystal's structure and ground state.", "The crystal lies 20 meV per atom above another structure of this formula, one from the Materials Project in space group Pnma.", "In r²SCAN+rVV10, a gap as narrow as this crystal's is often half the real one, or less."]}, "run_times": {"this_property": ["Our DFT code, r²SCAN single point, 2 runs (4 atoms): 4 s (120 k-points) and 7 s (420 k-points) on 4 vCPUs (AMD EPYC).", "Our DFT code, r²SCAN single point with band energies, 4 runs (4 atoms): from 5 s (192 k-points, bands at 4 k-points) to 12 s (216 k-points, bands at 203 k-points) on 4 vCPUs (AMD EPYC), summing to 30 s.", "Our DFT code, HSE06 single point with band energies (4 atoms, 189 k-points, bands at 10 k-points): 87 s on 16 vCPUs (AMD EPYC).", "Our DFT code, r²SCAN DFPT Γ-point phonons, permittivity and Born charges with their ground state (4 atoms, 420 k-points, 990-point k-mesh for the density and further k-points of its own for the field's response): 77 s on 16 vCPUs (AMD EPYC).", "pydefect, finite-size charge corrections, 17 runs: 3 s each on 4 vCPUs (AMD EPYC), summing to 51 s.", "Its runs, timed or not, include those on the perfect crystal, and the semilocal search for the defect's structures."]}}